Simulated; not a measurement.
{"formula": "Ti2BiSb", "space_group": "Pbcm", "property": "magnetic ground state among collinear orders", "method": {"name": "r²SCAN", "program": "dft", "known_error": "On metals with no moment on V to Ni or in an f shell in our tests, it told rightly whether a magnet has a net moment or is an antiferromagnet in 4 of 7, gave moments to 7 of 18 that have no magnetic order, and made weak magnets' moments several times too large. Its competing phases and elements may have used any of our builds. Put on one zero, their energies agreed within 0.13 meV per atom in nine of ten, but about one magnetic run in fifty ended in another state."}, "notes": ["The moments are spins alone, and a site's is that within a sphere whose radius is about 0.4 of its atom's shortest bond.", "A label such as Ti1 counts that element's sites, in the structure's order.", "The values with spin–orbit coupling rest on a further run, with no atom moved and the spins started along c. All the others leave it out.", "r²SCAN can give a metal moments that are too large, or that the real one lacks, and can choose the wrong order."], "caution": "Some of these results are doubtful; see the notes after them.", "values": {"magnetic_order": "antiferromagnetic", "kind_of_order_is_decided_in_this_method": true, "net_moment_μB_per_formula_unit": 0.0, "site_moments_μB": {"Ti1": [0.54, -0.54], "Ti2": [0.36, -0.36]}, "with_spin_orbit": {"sizes_of_spin_moments_μB": {"Ti": {"from": 0.42, "to": 0.58}}}, "without_it_on_the_same_k_points": {"sizes_of_spin_moments_μB": {"Ti": {"from": 0.39, "to": 0.56}}}, "list_of_orders": [{"order": "the ground state's order (spins opposed in all of the Ti1–Ti1 pairs at 3.11 Å, all of the Ti2–Ti2 pairs at 3.11 Å, all of the Ti1–Ti1 pairs at 4.03 Å and none of the Ti2–Ti2 pairs at 4.24 Å)", "energy_meV_per_magnetic_atom": -6.2}, {"order": "spins opposed in all of the Ti1–Ti1 pairs at 3.11 Å, all of the Ti2–Ti2 pairs at 3.11 Å, all of the Ti1–Ti1 pairs at 4.03 Å and all of the Ti2–Ti2 pairs at 4.24 Å", "energy_meV_per_magnetic_atom": -5.0}, {"order": "spins opposed in all of the Ti1–Ti1 pairs at 3.11 Å, all of the Ti2–Ti2 pairs at 3.11 Å, half of the Ti1–Ti1 pairs at 4.03 Å and half of the Ti2–Ti2 pairs at 4.24 Å", "energy_meV_per_magnetic_atom": -4.6}, {"order": "parallel spins (0.1 μB on Ti)", "energy_meV_per_magnetic_atom": 0}]}, "structure": {"cell": {"a": 8.21, "b": 7.142, "c": 6.267}, "sites": [["Ti", "4c", 0.1117, 0.25, 0], ["Ti", "4c", 0.64, 0.25, 0], ["Bi", "4d", 0.3766, 0.0888, 0.25], ["Sb", "4d", 0.1247, 0.576, 0.25]], "relaxed_in": "r²SCAN", "starting_structure": "a calculated one from the Alexandria database"}, "ground_state": {"method": "r²SCAN", "program": "dft", "energy_above_hull_meV_per_atom": 18}, "notes_on_the_results": {"notes": ["By their coarse meshes of k-points, the list's energies can be several meV off.", "Spins are opposed in all of the Ti1–Ti1 pairs at 3.13 Å and in all of the Ti2–Ti2 pairs at 3.13 Å.", "This is the lowest state found from 59 collinear starts. The list's distances and energies, per Ti, are from rougher runs with fewer k-points, on the structure relaxed from parallel spins. With the two compared states relaxed and with the full k-points, this state lies 6.1 meV per Ti below the state without moments. The list leaves out further states, from −4.5 up."]}}